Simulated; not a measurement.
{"formula": "La2FeCuC", "space_group": "P4/mmm", "property": "optical response and colour of a metal", "method": {"name": "r²SCAN", "program": "dft", "known_error": "In our tests on 21 metals, its reflectance near 633 nm missed the measured one by 4 percentage points in the median, but by 19 to 28 in copper, TiN and AuAl₂, and in an earlier test by 38 in VN."}, "notes": ["The spectrum is that of independent particles, without local fields or spin–orbit coupling. The free electrons' damping isn't calculated, but taken as 0.1 eV. The transitions between bands are smeared by 0.1 eV, and their lifetimes, which would smooth peaks and dips, are left out.", "A reflectance is a flat surface's at normal incidence, and the colour is that of its mirror reflection in daylight. They and ε are means over polarisations. The film is free-standing and has that mean ε, and the sunlight is AM1.5G. The sphere is far smaller than the wavelength, and a value for a range is a mean over photon energy. The dip is the lowest clear local minimum from 390 to 750 nm, and its place is only rough.", "r²SCAN puts the filled d bands of Cu too high, so any transitions from them begin too low, in a true metal by some tenths of an eV. These are the figures of the magnetic order that is given, and can change much with that order. The plasma energy and colour can be far off if the moments are false. r²SCAN misplaces the f levels of La, so the transitions from or to them are unreliable.", "The lowest plasmon is taken as the first energy at which ε₁ rises through zero with an ε₂ under 2, or under 5 if that zero is sharp. The strongest peak of energy loss can lie far higher. Over 8 eV ε₁ often grazes zero, so the plasmon can be many eV wide, and another zero could have counted. Its energy hasn't been tested against measurement.", "The remaining notes are on the crystal's structure and ground state.", "r²SCAN puts the magnetic metals Cr, Fe and Co too low in energy beside many of their compounds, so one that has been made can seem unstable, most of all where that element is among its competing phases.", "r²SCAN can give a metal moments that are too large, or that the real one lacks, and can choose the wrong order."], "structure": {"cell": {"a": 5.313, "c": 3.735}, "sites": [["La", "2e", 0, 0.5, 0.5], ["Fe", "1a", 0, 0, 0], ["Cu", "1c", 0.5, 0.5, 0], ["C", "1b", 0, 0, 0.5]], "relaxed_in": "r²SCAN", "starting_structure": "a calculated one from the Alexandria database"}, "values": {"unscreened_plasma_energy_of_free_electrons_eV": 2.45, "least_unscreened_plasma_energy_over_polarisations_eV": 2.4, "polarisation_of_plasmon_and_onset": "none, as they are those of the mean ε", "lowest_plasmon_eV": 10.97, "interband_onset_eV": null, "reflectance_percent": {"450 nm": 48, "550 nm": 49, "633 nm": 49, "650 nm": 50}, "permittivity_at_633_nm": {"ε1": 1.2, "ε2": 16}, "dip_in_reflectance": {"wavelength_nm": 600, "reflectance_percent": 48}, "interband_ε2": {"0.5 eV": 55, "0.75 eV": 38, "1 eV": 26, "1.25 eV": 19, "1.5 eV": 18, "2 eV": 16, "3 eV": 9.8, "5 eV": 6.8}, "colour_CIELAB": {"L*": 76, "a*": -3, "b*": 1, "C*": 4}, "sunlight_absorbed_by_an_opaque_piece_percent": 47, "daylight_through_a_10_nm_film_percent": 27, "width_of_hyperbolic_range_eV": 0.0, "absorption_of_a_small_sphere_in_water_um2_per_um3": {"400 to 700 nm": 19, "700 to 1350 nm": 7.0}, "mean_interband_ε2_from_800_to_2500_nm": 29}, "ground_state": {"method": "r²SCAN", "program": "dft", "energy_above_hull_meV_per_atom": 69, "magnetic_order": "antiferromagnetic"}, "notes_on_the_results": {"notes": ["The free electrons' plasma energy is 2.45 eV (2.5 across c and 2.4 along c). The mean ε₁ first rises through zero at 1.22 eV, but with an ε₂ of 19 that is too damped to count as a plasmon. The lowest zero that is sharp, or has little loss, is the plasmon at 10.97 eV.", "The mean ε₂ of the transitions between bands is already over 1 at 0.3 eV, the lowest energy that is looked at, so no onset is given. A clear window, in which it stays under 1 just above the plasmon, is looked for only where the plasmon lies under 5 eV.", "At 633 nm, depending on the polarisation, it reflects 48% across c and 52% along c, a contrast of 4 points.", "The absorption of a small sphere of it in water has no strong, clear peak between 0.5 and 5 eV, but rises to 65 μm² per μm³ by 5 eV. The sphere's plasmon needs ε₁ near −3.5 and a small ε₂.", "From 0.45 eV to 1.34 eV, ε₁ is negative for one polarisation and positive for another, and that is the widest of several such stretches. But to count as hyperbolic it has to be larger in size than ε₂ in both, and no such range is 0.05 eV wide. Within that stretch it comes nearest at 1.18 eV, where ε is −6.2 + 17i across c and 9.4 + 25i along c."]}, "run_times": {"this_property": ["r²SCAN single point with independent-particle optics (10 atoms, 400 k-points, 100-point k-mesh for the optics, 182 bands, k·p interpolation between the k-points, spin-polarised): 3.3 min on 4 vCPUs (AMD EPYC)."]}}